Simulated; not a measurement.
{"formula": "Sr2Rh4Bi3", "space_group": "Cmce", "property": "Bader charges", "method": {"name": "r²SCAN, with Bader's analysis of the density", "program": "our DFT code", "known_error": "In our tests on over 100 crystals, our DFT code's and VASP's mean charges of an element differed by 0.01 e in the median, and by about 0.3 e at most, in perchlorates, where our DFT code's match a calculation with all the electrons."}, "notes": ["Sites are numbered by element in the order of the structure's list, and are given only where an element's atoms differ by 0.05 e or more.", "A Bader charge is not an oxidation state: in a salt it's usually smaller, and in an alloy it also counts how the atoms share the space.", "Our own script averages the atoms' charges, and gives any maximum of the density on a bond between two like atoms of a non-metal or metalloid to those atoms.", "Electrons between the atoms, as in an electride, count as an atom's unless the density has a maximum there.", "The values leave out spin–orbit coupling."], "values": {"mean_charges_e": {"Sr": 1.34, "Rh": -0.7, "Bi": 0.04}, "charges_of_unlike_sites_e": {"Bi1": -0.13, "Bi2": 0.12}, "mean_basin_volumes_Å3": {"Sr": 18.4, "Rh": 22.1, "Bi": 25.0}}, "structure": {"cell": {"a": 6.412, "b": 16.563, "c": 7.533}, "sites": [["Sr", "8f", 0, 0.1, 0.4183], ["Rh", "8e", 0.25, 0.4259, 0.25], ["Rh", "8f", 0, 0.17, 0.0134], ["Bi", "4a", 0, 0, 0], ["Bi", "8e", 0.25, 0.262, 0.25]], "relaxed_in": "r²SCAN", "starting_structure": "a calculated one from the Alexandria database"}, "ground_state": {"method": "r²SCAN", "program": "our DFT code", "energy_above_hull_meV_per_atom": 78, "magnetic_order": "none"}, "run_times": {"this_property": ["Our DFT code, r²SCAN single point with Bader charges (18 atoms, 216 k-points): 26 s on 16 vCPUs (Intel Xeon)."]}}